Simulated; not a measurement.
{"formula": "Ba2ZnBi2", "space_group": "Ibam", "property": "phonon spectrum", "method": {"name": "harmonic phonons by finite displacements in r²SCAN+rVV10", "program": "The DFT code for the forces and phonopy 4.13 for the interpolation, with our own scripts for the force constants and sums", "known_error": "In our tests of r²SCAN on insulators without moments, the highest optical frequency at Γ, without any longitudinal shift, was typically 1.3% from the measured one (91 crystals) and the entropy at 298 K 1.2% (62), with nine in ten within about 6 and 4%, but one soft polar mode was 30% too low."}, "notes": ["The force constants are from frozen waves at 5 distinct wavevectors, on a superlattice that is at least 14 Å across.", "The LO–TO splitting is from Born charges and ε∞ found by perturbation theory with r²SCAN.", "The sums over the modes are given whether or not the crystal survives to each temperature, and leave out anharmonicity and thermal expansion.", "An instability between the calculated wavevectors could be missed, as could a weak one to a uniform strain.", "The Debye temperature is that of a Debye spectrum with the same mean frequency, and can lie far from the usual one, which rests on the sound waves.", "The dispersion's lines are in the reciprocal axes of the conventional cell, and run from Γ up to the wave that doubles the primitive cell. A point with * is interpolated, which is least sure for the lowest branches, and can make a real mode imaginary. At ζ = 0 the longitudinal modes have their shift for that direction.", "Wavevectors q are in the reciprocal axes of the conventional cell. After ≡ comes the shortest equivalent one.", "The vibrations are calculated without spin–orbit coupling, which can shift them with such heavy atoms.", "The remaining notes are on the crystal's structure and ground state.", "Without spin–orbit coupling, the gap in r²SCAN+rVV10 of a compound of Pb, Bi or Po can be far wider than the real one, as it is in PbTe and Bi₂Te₃.", "With spin–orbit coupling a gap in r²SCAN+rVV10 is usually too narrow, so it needn't be nearer the real one than the gap without."], "values": {"has_imaginary_modes": false, "highest_frequency_cm-1": 161, "optical_frequencies_at_gamma_cm-1": [45, 48, 54, 56, 63, 64, 64, 65, 70, 72, 75, 76, 78, 78, 78, 83, 86, 90, 91, 96, 103, 127, 129, 130, 143, 145, 156], "frequencies_at_zone_boundary_cm-1": {"q = (0, 0, 1) ≡ (0, 1, 0)": [20, 21, 30, 43, 48, 50, 57, 59, 60, 62, 69, 71, 72, 73, 74, 74, 80, 82, 83, 91, 94, 95, 96, 99, 128, 129, 129, 146, 150, 156], "q = (1/2, 1/2, 0)": [29, 38, 44, 52, 53, 55, 58, 58, 62, 64, 65, 68, 70, 72, 73, 78, 80, 82, 87, 90, 91, 95, 95, 102, 129, 129, 130, 144, 146, 161], "q = (0, 1/2, 1/2)": [35, 35, 45, 45, 49, 49, 58, 58, 63, 63, 70, 70, 72, 72, 76, 76, 80, 80, 86, 86, 91, 91, 99, 99, 134, 134, 143, 143, 149, 149], "q = (1/2, 0, 1/2)": [43, 43, 51, 51, 53, 53, 57, 57, 63, 63, 68, 68, 72, 72, 76, 76, 79, 79, 84, 84, 93, 93, 100, 100, 134, 134, 146, 146, 148, 148]}, "dispersion_cm-1": {"(ζ, 0, 0)": {"ζ = 0": [0, 0, 0, 45, 49, 54, 56, 63, 64, 64, 65, 72, 73, 75, 76, 78, 78, 78, 83, 86, 91, 96, 103, 113, 127, 129, 130, 145, 145, 156], "ζ = 1/2*": [29, 31, 49, 50, 53, 55, 56, 59, 60, 64, 65, 70, 70, 72, 75, 77, 78, 86, 88, 89, 89, 93, 95, 104, 129, 130, 130, 145, 146, 161], "ζ = 1": [20, 21, 30, 43, 48, 50, 57, 59, 60, 62, 69, 71, 72, 73, 74, 74, 80, 82, 83, 91, 94, 95, 96, 99, 128, 129, 129, 146, 150, 156]}, "(0, ζ, 0)": {"ζ = 0": [0, 0, 0, 45, 49, 54, 56, 63, 64, 64, 65, 70, 72, 75, 76, 78, 78, 80, 83, 86, 90, 91, 103, 112, 127, 129, 130, 143, 149, 156], "ζ = 1/2*": [14, 15, 36, 38, 48, 53, 55, 57, 60, 64, 68, 70, 73, 74, 76, 76, 79, 82, 82, 89, 90, 93, 100, 108, 127, 130, 130, 145, 149, 156], "ζ = 1": [20, 21, 30, 43, 48, 50, 57, 59, 60, 62, 69, 71, 72, 73, 74, 74, 80, 82, 83, 91, 94, 95, 96, 99, 128, 129, 129, 146, 150, 156]}, "(0, 0, ζ)": {"ζ = 0": [0, 0, 0, 45, 49, 54, 56, 63, 64, 64, 65, 70, 72, 75, 76, 78, 78, 83, 86, 90, 91, 95, 96, 103, 129, 130, 143, 143, 145, 156], "ζ = 1/2*": [29, 31, 42, 45, 52, 54, 57, 60, 60, 67, 69, 70, 71, 72, 75, 77, 78, 85, 86, 87, 87, 89, 99, 101, 133, 134, 142, 146, 146, 148], "ζ = 1": [20, 21, 30, 43, 48, 50, 57, 59, 60, 62, 69, 71, 72, 73, 74, 74, 80, 82, 83, 91, 94, 95, 96, 99, 128, 129, 129, 146, 150, 156]}}, "density_of_states": {"bin_width_cm-1": 10, "percent_of_modes": [0, 1, 2, 4, 7, 12, 14, 16, 12, 9, 3, 0, 2, 7, 8, 3, 0]}, "mean_frequency_cm-1": 83, "mean_frequency_by_element_cm-1": {"Ba": 76, "Zn": 124, "Bi": 69}, "debye_temperature_of_the_mean_frequency_K": 159, "widest_gap_cm-1": 14, "branch_groups": [{"branches": 24, "range_cm-1": [0, 113], "kinetic_energy_percent": {"Bi": 47, "Ba": 47}}, {"branches": 6, "range_cm-1": [127, 161], "kinetic_energy_percent": {"Zn": 78, "Ba": 11, "Bi": 11}}], "zero_point_energy_meV_per_atom": 15.5, "vibrational_free_energy_meV_per_atom": {"50 K": 13, "100 K": 4, "200 K": -30, "298 K": -77, "600 K": -264, "1000 K": -572}, "vibrational_entropy_J_per_K_mol_atoms": {"50 K": 11.0, "100 K": 24.3, "200 K": 40.4, "298 K": 50.2, "600 K": 67.5, "1000 K": 80.2}, "isochoric_heat_capacity_J_per_K_mol_atoms": {"50 K": 15.9, "100 K": 21.9, "200 K": 24.1, "298 K": 24.6, "600 K": 24.8, "1000 K": 24.9}, "isochoric_specific_heat_at_298_K_J_per_g_K": 0.162, "mean_on_site_force_constant_N_per_m": {"Ba": 52, "Zn": 64, "Bi": 68}, "rms_displacement_along_one_axis_at_298_K_Å": {"Ba": 0.12, "Zn": 0.121, "Bi": 0.113}, "rms_displacement_along_one_axis_at_0_K_Å": {"Ba": 0.043, "Zn": 0.05, "Bi": 0.037}, "rms_displacement_by_axis_at_298_K_Å": {"Ba": {"a": 0.121, "b": 0.119, "c": 0.121}, "Zn": {"a": 0.121, "b": 0.124, "c": 0.12}, "Bi": {"a": 0.116, "b": 0.113, "c": 0.109}}}, "structure": {"cell": {"a": 7.299, "b": 14.372, "c": 7.096}, "sites": [["Ba", "8j", 0.207, 0.3647, 0], ["Zn", "4a", 0, 0, 0.25], ["Bi", "8j", 0.2088, 0.1129, 0]], "relaxed_in": "r²SCAN+rVV10", "starting_structure": "a measured one from the Crystallography Open Database"}, "ground_state": {"method": "r²SCAN+rVV10", "program": "dft", "energy_above_hull_meV_per_atom": 0, "magnetic_order": "none"}, "notes_on_the_results": {"notes": ["The optical frequencies at Γ are without the shift of the longitudinal modes, which takes none above the highest.", "The zone's boundary is listed only where a wave doubles the cell. The softest mode there has 58% of its kinetic energy on Bi, 31% on Ba and 10% on Zn, and moves the atoms mostly along c.", "The remaining notes are on the crystal's structure and ground state.", "Spin–orbit coupling takes the ground state's density of states at the Fermi level from 0.00 to 0.07 per eV per atom."]}, "run_times": {"this_property": ["r²SCAN+rVV10 single point (10 atoms, 128 k-points): 27 s on 4 vCPUs (AMD EPYC).", "r²SCAN+rVV10 single point, 41 runs: from 22 s (10 atoms, 128 k-points) to 1.8 min (20 atoms, 64 k-points) on 16 vCPUs (AMD EPYC), summing to 31 min.", "r²SCAN DFPT permittivity and Born charges with their ground state (10 atoms, 120 k-points, 8×8×8 k-mesh for the density and further k-points of its own for the field's response): 2.9 min on 16 vCPUs (AMD EPYC).", "phonopy, phonon spectrum and thermal properties from given force constants (10 atoms): 4 s on 4 vCPUs (Intel Xeon).", "phonopy, phonon density of states from given force constants (10 atoms): 2 s on 4 vCPUs (Intel Xeon).", "phonopy, phonon dispersion from given force constants (10 atoms): 2 s on 4 vCPUs (Intel Xeon).", "Together these used 9.0 vCPU-hours."]}}